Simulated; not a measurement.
{"step": "SiCl2* → SiCl* + Cl*", "face": "TiSi(210)", "about": "Part of a network of reactions for the thermal atomic layer deposition of TiSi on itself. The slab was cut from the crystal at rev-vdW-DF2's lattice (a = 6.520, b = 3.632, c = 4.994 Å), and is 8.2 Å thick, with its lowest 56% of atoms held and Si outermost. In rev-vdW-DF2 it had the lowest surface energy of 38 endings of 9 low-index faces that aren't polar, each in its smallest cell, at chemical potentials midway between those of the film's equilibria with its two neighbouring solids. In rev-vdW-DF2's tests of this slab with Cl, CO and an adatom, a finer k-mesh than the energies' moved an energy of adsorption by up to 0.005 eV (0.3%), a wider cell (where the site was the same) by 0.006 eV (0.4%), and more held layers by 0.03 eV (1.6%), where the percentages are of those energies' mean size.", "method": "Plane-wave PAW DFT in our DFT code. rev-vdW-DF2 made the structures and vibrations, from starts that learned potentials proposed, and r²SCAN+rVV10, optB88-vdW and RPBE are single points on those structures. optB88-vdW is close kin to rev-vdW-DF2, so their agreement shows little, and RPBE has no dispersion, so it binds large fragments too weakly. A star marks what is adsorbed. Each fragment is alone in its cell on a clean face, where a film that grows is crowded and rough. Energies are electronic, with no zero-point energy unless they say so. The slab is Ti32Si32, with its lowest 36 atoms held, in a cell of 0.97 nm² by 25 Å, with a dipole correction. Its k-mesh is 2×2 shifted for structures and 3×3 shifted for energies, which are extrapolated from a Gaussian smearing of 0.2 eV. Each energy had a search for lower electronic states. rev-vdW-DF2's also tested for a magnet, and the other methods have spin only where it found one. Wavenumbers are with the slab held still, so by the reduced mass the stretch of a bond to one of its atoms is too low, by up to about half where that atom is much the lighter. Reactants and products are each at their lowest found, and apart, from runs that aren't among those timed here. Free molecules and solids were relaxed in rev-vdW-DF2 too, in cells and meshes of their own, and each method has one cutoff for them and the slab. Atoms count as bonded within 1.22 times the sum of their covalent radii plus 0.1 Å, and hollows of different stacking aren't told apart.", "search": "The learned potential PET-MAD began 18 scans and 40 guesses with the bonds half made, and refined the lowest, which it also tried at 24 other places. Another learned potential climbed from 32 copies of the lowest tops. DFT tried 4 of the lowest paths, and a lower one may exist. Moves between sites and conformers are taken to be faster than the step. One calculator jumped between all these structures, which is the likely cause of any warning on its trajectory's energy.", "known_errors": ["Against 15 barriers of small molecules on Ru, Rh, Ir and NiAl, derived from measurements (three are those of functionals that match molecular beams, one of them RPBE), the mean absolute error was 0.41 eV (46% of the mean size) in rev-vdW-DF2, 0.50 (55%) in r²SCAN+rVV10, 0.35 (39%) in optB88-vdW and 0.16 (18%) in RPBE. On average rev-vdW-DF2 put the 7 from the gas 0.56 eV (77%) too low, the 5 splittings on the surface 0.29 eV (31%) too low and the 3 recombinations 0.28 eV (22%) too high. In rev-vdW-DF2, 29 differences between them of over 0.2 eV (0.87 on average) were 58% off, and 86% had the right sign. So rev-vdW-DF2 missed our pass mark (0.2 eV and 25%, with differences under 50% off and 85% right in sign). RPBE met it. Trends between faces are barely tested. No measured case had a halogen, a precursor or a large ligand, or was on Mo or a silicide.", "A random 162 steps were searched again on PET-MAD alone, about three times as hard and from another seed. In rev-vdW-DF2 its top was over 0.1 eV lower (about 14% of a typical barrier) in 24, and that much higher in 11. Only 10 of the lower ones were converged saddles that lead to the products, and those were at most 0.5 eV lower.", "As a test of the program alone, VASP made r²SCAN+rVV10 single points on the same structures for 1099 steps of smaller fragments without spin. Its barriers differed from our DFT code's by a mean 0.004 eV (0.6% of their mean size), and by at most 0.03."], "outcome": "The top is a saddle that was converged on DFT's forces, with a negative curvature along its mode. DFT relaxations from its two sides gave the structures before and after it. Those could stop at 0.05 eV/Å, so either may be a shelf and no true minimum.", "top_above_the_reactants_eV": {"rev-vdW-DF2": 0.14, "r²SCAN+rVV10": 0.24, "optB88-vdW": 0.11, "RPBE": 0.17, "range": "0.13 eV, 79% of their mean size (0.13 eV without RPBE)"}, "top_above_the_free_molecule_eV": {"rev-vdW-DF2": -2.33, "r²SCAN+rVV10": -2.39, "optB88-vdW": -2.31, "RPBE": -1.3, "range": "1.09 eV, 52% of their mean size (0.08 eV without RPBE)", "signs": "agree"}, "reaction_energy_eV": {"rev-vdW-DF2": 0.0, "r²SCAN+rVV10": 0.02, "optB88-vdW": -0.06, "RPBE": -0.08, "range": "0.10 eV, of values near zero (0.08 eV without RPBE)", "signs": "too near zero to tell"}, "rates": {"about": "By transition-state theory, at kT/h over the highest in free energy of the top and the two sides, with no tunnelling, diffusion or count of equivalent paths. Where two fragments meet, a constant is per site, and is to be multiplied by both coverages. The adsorbate's atoms vibrate harmonically on a rigid slab, with imaginary modes and those under 50 cm⁻¹ raised to that, which understates the entropy of what is loosely bound.", "°C": [200, 300, 400], "forward": {"rev-vdW-DF2_zero_point_change_to_the_top_eV": -0.02, "rev-vdW-DF2_prefactor_over_the_top_at_300_°C_per_s": "5.8e+12", "log10_rate_constant_per_s": {"rev-vdW-DF2": [11.4, 11.7, 11.8], "r²SCAN+rVV10": [10.4, 10.8, 11.1], "optB88-vdW": [11.8, 12.0, 12.1], "RPBE": [11.1, 11.4, 11.6], "range": [1.4, 1.2, 1.0], "range_without_RPBE": [1.4, 1.2, 1.0]}}, "backward": {"rev-vdW-DF2_zero_point_change_to_the_top_eV": -0.01, "rev-vdW-DF2_prefactor_over_the_top_at_300_°C_per_s": "3.6e+12", "log10_rate_constant_per_s": {"rev-vdW-DF2": [11.1, 11.4, 11.6], "r²SCAN+rVV10": [10.4, 10.8, 11.1], "optB88-vdW": [10.8, 11.2, 11.4], "RPBE": [9.9, 10.4, 10.7], "range": [1.2, 1.0, 0.9], "range_without_RPBE": [0.7, 0.6, 0.5]}}, "from_the_gas": {"about": "Of an ideal gas that is trapped at every collision, and then either leaves or takes this step, on 15 sites a nm².", "collisions_per_site_and_s_at_10_Pa": [8100.0, 7400.0, 6800.0], "log10_chance_per_collision": {"rev-vdW-DF2": [0.0, 0.0, 0.0], "r²SCAN+rVV10": [0.0, 0.0, 0.0], "optB88-vdW": [0.0, 0.0, 0.0], "RPBE": [0.0, 0.0, 0.0], "range": [0.0, 0.0, 0.0], "range_without_RPBE": [0.0, 0.0, 0.0]}}}, "in_rev-vdW-DF2": {"apart": {"SiCl2*": "Cl to 1 Ti (×2); Si to 1 Si and 3 Ti", "Cl*": "Cl to 1 Ti", "SiCl*": "Si to 1 Si and 2 Ti; Cl to 1 Ti"}, "along_the_path": {"before": {"eV_against_the_top_on_the_structures_mesh": -0.15, "parting_Cl1–Si2_Å": 2.23, "bonded": "Cl to 1 Ti (×2); Si to 1 Si and 3 Ti"}, "top": {"eV_against_the_top_on_the_structures_mesh": 0.0, "parting_Cl1–Si2_Å": 2.88, "bonded": "Cl to 1 Ti (×2); Si to 2 Ti"}, "after": {"eV_against_the_top_on_the_structures_mesh": -0.2, "parting_Cl1–Si2_Å": 4.29, "bonded": "Cl to 1 Ti (×2); Si to 1 Si and 2 Ti"}}, "at_the_top": {"bonds_to_the_slab_Å": {"Cl1–Ti(s)": [2.34], "Si2–Ti(s)": [2.48, 2.99], "Cl3–Ti(s)": [2.5]}, "own_bonds_Å": {"Si2–Cl3": 2.22}, "bader_charge_e": -0.83, "bader_charges_e": {"Cl1": -0.61, "Si2": 0.47, "Cl3": -0.7}, "work_function_eV": {"clean": 4.59, "with_it": 4.9}, "d_band_centre_of_the_bonded_atoms_when_clean_eV": 1.03, "largest_move_of_a_slab_atom_Å": 0.29, "wavenumbers_cm-1": "88i 63 90 98 123 153 201 252 370", "structure_Å": "Cl1 0.00 0.00 2.18; Si2 0.04 2.80 1.50; Cl3 -1.97 3.47 2.16; Ti(s) 0.25 -0.28 -0.13; Ti(s) 0.87 2.85 -0.84; Ti(s) -2.01 4.10 -0.25"}}, "notes": ["No barrier was sought between the gas and its adsorbed state."], "run_times": ["a search for a fragment's poses with the learned potential PET-MAD (67 atoms): 198 s on 16 vCPUs (Intel Xeon).", "a search for a step's saddles with the learned potential PET-MAD (67 atoms): 899 s on 16 vCPUs (Intel Xeon).", "rev-vdW-DF2 search for a saddle and its ends in our DFT code, with the learned potential PET-MAD choosing the steps, 2 runs (67 atoms): 183 to 545 s each on 16 vCPUs (AMD EPYC, Intel Xeon).", "rev-vdW-DF2 relaxation of a slab in our DFT code (64 atoms): 52 s on 16 vCPUs (Intel Xeon).", "rev-vdW-DF2 single point on a slab in our DFT code, with a search for lower electronic states, 3 runs (64 to 67 atoms): 60 to 227 s each on 16 vCPUs (AMD EPYC, Intel Xeon).", "r²SCAN+rVV10 single point on a slab in our DFT code, with a search for lower electronic states, 2 runs (64 to 67 atoms): 90 to 346 s each on 16 vCPUs (AMD EPYC, Intel Xeon).", "optB88-vdW single point on a slab in our DFT code, with a search for lower electronic states, 2 runs (64 to 67 atoms): 33 to 72 s each on 16 vCPUs (AMD EPYC, Intel Xeon).", "RPBE single point on a slab in our DFT code, with a search for lower electronic states, 2 runs (64 to 67 atoms): 32 to 38 s each on 16 vCPUs (Intel Xeon).", "searches for saddles and their ends with a learned potential, and not DFT (67 atoms): 5 s on one shared H100.", "rev-vdW-DF2 force constants of an adsorbate by finite differences in our DFT code (67 atoms): 152 s on 16 vCPUs (AMD EPYC)."]}